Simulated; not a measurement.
{"formula": "Zr2GeSiTe2", "space_group": "P-4m2", "property": "orbital make-up of the electronic states", "method": {"name": "r²SCAN+rVV10, with Löwdin's projections of the states", "program": "our DFT code", "known_error": "In our tests on 61 crystals, our DFT code and VASP agreed within 0.05 eV on a centre and 1 point on a share nine times in ten, but another choice of orbitals often changes a share by 10 to 60% of itself, and typically moves a centre by 0.1 eV, or by 0.3 for an early metal's d and 0.7 for a metal's p."}, "notes": ["Our DFT code projects the states on free atoms' orbitals, made orthogonal by Löwdin's method, and our own script averages over energy, so counts and shares are approximate.", "A shell's centre is the mean energy of the middle 80% of its filled states, over all its element's atoms, and its marks are the means around their 10% and 90% points. Its count includes its share of the bonds, so a formally empty shell has one too.", "Energies are from the Fermi level, and states are counted down to −17 eV. A shell may have gaps between its marks, so its centre is a mean and needn't be a level. Weight in a distant band can pull a mark far out, and the centre too.", "Densities of states are of both spins, and are converged to about 5%, except beside narrow peaks and in dips. Those at the Fermi level are averaged over about 0.1 eV, so beside a steep edge they take in its tail.", "The rest of the states lies in shells that aren't named, such as most elements' outer s, or in no orbital, as between the atoms. Most metals' empty p shells aren't projected on, so their neighbours' counts and shares take in part of that weight.", "These states are calculated without spin–orbit coupling, which would split Te 5p."], "values": {"filled_shells": {"Zr 4d": {"electrons_per_atom": 3.1, "centre_eV": -2.7, "lower_mark_eV": null, "upper_mark_eV": -1.0}, "Ge 4s": {"electrons_per_atom": 1.3, "centre_eV": -8.89, "lower_mark_eV": -11.3, "upper_mark_eV": -4.1}, "Ge 4p": {"electrons_per_atom": 2.8, "centre_eV": null, "lower_mark_eV": null, "upper_mark_eV": -1.3}, "Si 3p": {"electrons_per_atom": 2.8, "centre_eV": null, "lower_mark_eV": null, "upper_mark_eV": -1.2}, "Te 5s": {"electrons_per_atom": 1.7, "centre_eV": -11.58, "lower_mark_eV": -12.4, "upper_mark_eV": -8.8}, "Te 5p": {"electrons_per_atom": 4.4, "centre_eV": -3.18, "lower_mark_eV": -5.1, "upper_mark_eV": -1.4}}, "states_at_the_fermi_level_per_eV_per_atom": 0.19, "mean_states_per_eV_per_atom_in_ranges_from_the_fermi_level": {"−1.5 to 0 eV": 0.37, "−0.3 to 0 eV": 0.12, "0 to 0.3 eV": 0.23, "0 to 1.5 eV": 0.4}, "shares_at_the_fermi_level_percent": {"Zr 4d": 56, "Te 5p": 16, "Si 3p": 10, "Ge 4p": 10, "Ge 4s": 2, "Te 5s": 1, "the rest": 5}, "states_at_the_fermi_level_per_eV_per_atom_of_its_element": {"Zr 4d": 0.33, "Ge 4s": 0.019, "Ge 4p": 0.11, "Si 3p": 0.12, "Te 5s": 0.006, "Te 5p": 0.093}}, "structure": {"cell": {"a": 3.724, "c": 9.775}, "sites": [["Zr", "2g", 0, 0.5, 0.219], ["Ge", "1a", 0, 0, 0], ["Si", "1b", 0.5, 0.5, 0], ["Te", "2g", 0, 0.5, 0.647]], "relaxed_in": "r²SCAN+rVV10", "starting_structure": "a calculated one from the Open Quantum Materials Database"}, "ground_state": {"method": "r²SCAN+rVV10", "program": "our DFT code", "energy_above_hull_meV_per_atom": 4, "magnetic_order": "none"}, "notes_on_the_results": {"notes": ["Part of Ge 4p lies far down, among the s bands, which pull its lower mark down to −8.3 eV, and can pull its centre too, which comes out at −3.49 eV, so neither is given as a value.", "Part of Si 3p lies far down, among the s bands, which pull its lower mark down to −8.7 eV, and can pull its centre too, which comes out at −3.39 eV, so neither is given as a value.", "Part of Zr 4d lies far down, among the s bands, which pull its lower mark down to −7.5 eV, so that isn't given as a value.", "Within 1.5 eV of the Fermi level the density of states, per eV and atom and averaged over about 0.1 eV, is highest (0.83) at the lower end of that range. Within 1.5 eV of the Fermi level it is lowest (0.11) at −0.15 eV."]}, "run_times": {"this_property": ["Our DFT code, r²SCAN+rVV10 single point with density of states (6 atoms, 400 k-points, 2,268-point k-mesh for the density of states): 17 s on 16 vCPUs (AMD EPYC)."]}}